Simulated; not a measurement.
{"formula": "PbSnSe2", "space_group": "P4/mmm", "property": "Bader charges", "method": {"name": "r²SCAN+rVV10, with Bader's analysis of the density", "program": "our DFT code", "known_error": "In our tests on over 100 crystals, our DFT code's and VASP's mean charges of an element differed by 0.01 e in the median, and by about 0.3 e at most, in perchlorates, where our DFT code's match a calculation with all the electrons."}, "notes": ["A Bader charge is not an oxidation state: in a salt it's usually smaller, and in an alloy it also counts how the atoms share the space.", "Our own script averages the atoms' charges, and gives any maximum of the density on a bond between two like atoms of a non-metal or metalloid to those atoms.", "Electrons between the atoms, as in an electride, count as an atom's unless the density has a maximum there.", "The values leave out spin–orbit coupling."], "caution": "The crystal's structure or ground state is in some doubt; see the notes after the results.", "values": {"mean_charges_e": {"Pb": 0.94, "Sn": 0.91, "Se": -0.93}, "mean_basin_volumes_Å3": {"Pb": 24.9, "Sn": 24.5, "Se": 31.2}}, "structure": {"cell": {"a": 4.291, "c": 6.069}, "sites": [["Pb", "1a", 0, 0, 0], ["Sn", "1d", 0.5, 0.5, 0.5], ["Se", "1b", 0, 0, 0.5], ["Se", "1c", 0.5, 0.5, 0]], "relaxed_in": "r²SCAN+rVV10", "starting_structure": "a calculated one from the Open Quantum Materials Database"}, "ground_state": {"method": "r²SCAN+rVV10", "program": "our DFT code", "energy_above_hull_meV_per_atom": 28, "magnetic_order": "none"}, "notes_on_the_results": {"notes": ["The remaining notes are on the crystal's structure and ground state.", "The ground state's bands, in r²SCAN+rVV10, touch or overlap only slightly, and that functional can close a real gap."]}, "run_times": {"this_property": ["Our DFT code, r²SCAN+rVV10 single point with Bader charges (4 atoms, 360 k-points): 13 s on 4 vCPUs (Intel Xeon)."]}}